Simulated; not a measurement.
{"material": "amorphous Hf₀.₇Lu₀.₃O₁.₈₅ on monolayer MoSe₂", "family": "amorphous insulators on monolayer channels", "design": {"channel": "MoSe2", "host": "Hf", "guest": "Lu", "share": 0.3, "nitrogen": 0}, "what": "one periodic stack of amorphous Hf₀.₇Lu₀.₃O₁.₈₅ and monolayer MoSe₂, with two interfaces", "formula": "Hf28Lu12Mo12H8O78Se24", "method": "A stack is periodic, with one perfect trigonal prismatic sheet of 12 formula units between the two faces of a film of the insulator. The film was melted and quenched alone by the learned potential PET-MAD, with every mass set to 25 u, and four hydrogens on each face, which extra anions balance (two H₂O in an oxide). Restraints kept it within 21 Å, the anions apart, and each hydrogen on an anion near its face. That potential, with D3's dispersion, laid the sheet on the film and set the stack's height. Then r²SCAN+rVV10 relaxed its atoms for up to about eight steps at Γ, and r²SCAN at one other k-point lined up the sheet and the film's middle by the potentials at their atoms. The insulator's edges are medians over 6 cells of the glass alone, which PET-MAD quenched and r²SCAN relaxed. They are from PBE0 with 1/ε∞ of exact exchange, in one snapshot of PET-MAD's zero-point and 300 K vibrations. The sheet is cut from the 2H crystal, as r²SCAN+rVV10 relaxes that. Its edges are the free sheet's in HSE06, each moved as spin–orbit coupling moves r²SCAN's. The code is our DFT code, but for the crystal, the spin–orbit shifts and the glass's ε∞, which are VASP's.", "check_against_measurements": {"summary": "This method failed its check, against 20 barriers for holes by photoemission on MoS₂ and WS₂ of one or more layers. A change of insulator was 1.31 eV off (root mean square), where 0.5 was allowed and predicting no change gives 1.28. The values were 1.0 eV off, and the worst, one each of TiO₂ and ZnO, 2.5 eV. Three changes of channel on silica were 0.95 eV off, against 0.57. Six conduction edges by internal photoemission were from 0.4 eV too low to 1.4 eV too high. These figures are from before hydrogen was tethered to the anions in the melt. The channel's gap, which the barrier for electrons subtracts, is unchecked, as are the density, the permittivity and the bonds.", "properties": {}}, "caveats": ["The barriers rest on the dipoles of the film's faces, which the potential and the assumed amount of hydrogen set, and the standard errors leave that out. The potential feels no long-range field, and nothing keeps a film unpolarised. So a stack's barriers are for the film's middle, between faces whose own can differ by 2 eV. An insulator that is grown on a sheet may meet it quite differently, and its screening of the sheet's gap isn't included.", "A stack has a gap if r²SCAN gives it over 0.3 eV at its one k-point. The others are averaged in, and the mean is unsound if they are the majority.", "By our own rule, a cell is partly crystallised if its cations' strongest Bragg peak is over half a perfect crystal's. Glassy ones have 0.15 to 0.4 of it, and some lie between.", "The hybrid's gaps of these glasses can miss those of real films by about 2 eV either way. Silica's is 9.9 eV against a measured 8.9 (Afanas'ev and Stesmans, 2000).", "The quick quench leaves defects in some films, such as molecules of water, or silicon with under four anions."], "this_stack": {"electron_barrier_ev": 2.043, "hole_barrier_ev": 2.259, "r2scan_gap_at_one_k_point_ev": 1.971}, "mean_of_all_stacks": {"electron_barrier_ev": 2.2, "hole_barrier_ev": 2.101, "percent_with_a_gap": 100.0}, "partly_crystallised": false, "strongest_bragg_peak_of_the_cations": 0.284, "closest_pair_across_without_hydrogen": {"atoms": "Se–O", "angstrom": 2.84}, "hydrogens_on_no_anion": 0, "oxygens_with_two_or_more_hydrogens": 0, "quench_ps": 14.1, "structure_from_learned_potential": {"lattice_angstrom": [[11.46, 0.0, 0.0], [-5.73, 9.924, 0.0], [0.0, 0.0, 23.765]], "sites_fractional": [["Mo", 0.1624, 0.6872, 0.0711], ["Se", 0.8308, 0.3538, 0.001], ["Se", 0.8291, 0.3533, 0.1409], ["Mo", 0.3284, 0.0191, 0.0709], ["Se", 0.9955, 0.6852, 0.0009], ["Se", 0.995, 0.6863, 0.1405], ["Mo", 0.1611, 0.1855, 0.0715], ["Se", 0.8278, 0.8528, 0.0006], ["Se", 0.8286, 0.8531, 0.1403], ["Mo", 0.3296, 0.5229, 0.0719], ["Se", 0.9966, 0.187, 0.0012], ["Se", 0.9949, 0.1858, 0.141], ["Mo", 0.4954, 0.8535, 0.071], ["Se", 0.1629, 0.5205, 0.0018], ["Se", 0.1618, 0.5216, 0.1409], ["Mo", 0.4971, 0.3539, 0.0714], ["Se", 0.1609, 0.0189, 0.0018], ["Se", 0.1598, 0.0167, 0.1395], ["Mo", 0.6622, 0.6866, 0.0709], ["Se", 0.3285, 0.3552, 0.0029], ["Se", 0.3294, 0.3547, 0.1402], ["Mo", 0.8291, 0.0199, 0.0708], ["Se", 0.4955, 0.6868, 0.0015], ["Se", 0.4968, 0.689, 0.1413], ["Mo", 0.6644, 0.1875, 0.0705], ["Se", 0.3289, 0.8532, 0.0012], ["Se", 0.3289, 0.8542, 0.1409], ["Mo", 0.829, 0.5194, 0.0709], ["Se", 0.4968, 0.1867, 0.0017], ["Se", 0.4973, 0.186, 0.1397], ["Mo", 0.9936, 0.8511, 0.0703], ["Se", 0.6621, 0.5195, 0.0013], ["Se", 0.663, 0.5206, 0.1404], ["Mo", 0.9963, 0.3536, 0.0713], ["Se", 0.6628, 0.0199, 0.0011], ["Se", 0.6622, 0.0206, 0.1398], ["Hf", 0.9903, 0.2303, 0.7858], ["O", 0.0258, 0.3841, 0.7265], ["O", 0.4775, 0.0297, 0.43], ["Lu", 0.6124, 0.5848, 0.6255], ["Lu", 0.4415, 0.7857, 0.5616], ["O", 0.3196, 0.1787, 0.2337], ["O", 0.6147, 0.9981, 0.5135], ["O", 0.5663, 0.4723, 0.4258], ["O", 0.8176, 0.3798, 0.5291], ["O", 0.9037, 0.3236, 0.8232], ["O", 0.1765, 0.9086, 0.4278], ["Hf", 0.1672, 0.5731, 0.683], ["O", 0.7321, 0.1053, 0.4139], ["O", 0.096, 0.9061, 0.5427], ["O", 0.8308, 0.7843, 0.6295], ["Hf", 0.1593, 0.0686, 0.3889], ["O", 0.7297, 0.4704, 0.7873], ["O", 0.1285, 0.8701, 0.6658], ["O", 0.3542, 0.2508, 0.7677], ["O", 0.9431, 0.1238, 0.3661], ["Lu", 0.0978, 0.3403, 0.3524], ["Lu", 0.0966, 0.0954, 0.553], ["O", 0.1838, 0.3755, 0.2641], ["O", 0.293, 0.1531, 0.5221], ["Lu", 0.6573, 0.6779, 0.4563], ["Hf", 0.1846, 0.8212, 0.5899], ["O", 0.4805, 0.3172, 0.3281], ["O", 0.871, 0.1904, 0.5027], ["O", 0.0786, 0.6736, 0.3557], ["O", 0.0789, 0.1059, 0.456], ["O", 0.7643, 0.523, 0.6639], ["Hf", 0.8768, 0.4244, 0.7638], ["O", 0.4868, 0.5254, 0.2764], ["Hf", 0.6137, 0.5216, 0.3399], ["O", 0.0137, 0.6053, 0.7211], ["Hf", 0.3276, 0.0048, 0.4872], ["O", 0.2694, 0.7235, 0.6289], ["Hf", 0.5315, 0.729, 0.7603], ["Hf", 0.2967, 0.5666, 0.4451], ["O", 0.4586, 0.6236, 0.5956], ["Hf", 0.8884, 0.7735, 0.5473], ["Hf", 0.7796, 0.0468, 0.5691], ["Hf", 0.2213, 0.1862, 0.8303], ["O", 0.5265, 0.2092, 0.513], ["Hf", 0.2675, 0.8103, 0.3413], ["O", 0.8053, 0.0316, 0.2555], ["O", 0.0011, 0.0817, 0.8328], ["O", 0.3631, 0.0029, 0.5825], ["O", 0.0101, 0.4435, 0.622], ["O", 0.7209, 0.4743, 0.2748], ["Hf", 0.6872, 0.2069, 0.4775], ["O", 0.879, 0.7432, 0.4636], ["O", 0.9322, 0.0638, 0.625], ["Hf", 0.7666, 0.1015, 0.3238], ["O", 0.8071, 0.59, 0.3659], ["O", 0.2237, 0.4319, 0.6564], ["O", 0.4568, 0.4145, 0.6778], ["Hf", 0.3205, 0.4168, 0.7356], ["O", 0.3252, 0.0079, 0.3269], ["O", 0.5862, 0.9156, 0.3413], ["O", 0.1246, 0.2124, 0.7191], ["O", 0.3222, 0.1907, 0.8947], ["O", 0.2098, 0.2296, 0.3407], ["O", 0.2844, 0.816, 0.5158], ["O", 0.6198, 0.708, 0.6962], ["Hf", 0.8104, 0.3984, 0.6126], ["O", 0.3177, 0.6101, 0.7366], ["Lu", 0.6121, 0.0841, 0.681], ["O", 0.7301, 0.8834, 0.4336], ["O", 0.6502, 0.1906, 0.3105], ["O", 0.8073, 0.2061, 0.6208], ["O", 0.5776, 0.9156, 0.7303], ["O", 0.2392, 0.5556, 0.533], ["O", 0.6738, 0.3026, 0.4101], ["O", 0.864, 0.1185, 0.7241], ["Lu", 0.4525, 0.6819, 0.3158], ["O", 0.3107, 0.5088, 0.3672], ["Hf", 0.9347, 0.7167, 0.6784], ["O", 0.4308, 0.1271, 0.6895], ["O", 0.9732, 0.6691, 0.5936], ["O", 0.1017, 0.2885, 0.57], ["Lu", 0.5625, 0.3384, 0.7228], ["O", 0.6079, 0.6813, 0.3659], ["Hf", 0.5602, 0.9003, 0.4259], ["O", 0.6316, 0.9275, 0.6202], ["Hf", 0.3108, 0.4445, 0.5736], ["O", 0.0942, 0.4352, 0.4368], ["O", 0.4749, 0.5358, 0.7831], ["O", 0.1513, 0.9875, 0.7975], ["Hf", 0.9767, 0.752, 0.3927], ["O", 0.237, 0.1602, 0.6255], ["O", 0.9056, 0.7429, 0.861], ["Hf", 0.0154, 0.2568, 0.6562], ["O", 0.8727, 0.9522, 0.5287], ["O", 0.36, 0.1729, 0.421], ["Hf", 0.4941, 0.1595, 0.3598], ["O", 0.9146, 0.8438, 0.7344], ["Lu", 0.2211, 0.0732, 0.704], ["O", 0.317, 0.7382, 0.2808], ["O", 0.4902, 0.7227, 0.4786], ["O", 0.3301, 0.4201, 0.4836], ["O", 0.7287, 0.2841, 0.7213], ["O", 0.6937, 0.6327, 0.541], ["O", 0.712, 0.8292, 0.8047], ["Hf", 0.3354, 0.3295, 0.2784], ["O", 0.1928, 0.3404, 0.8132], ["Hf", 0.8837, 0.0614, 0.4441], ["O", 0.6146, 0.2749, 0.6239], ["Lu", 0.7797, 0.9146, 0.6879], ["O", 0.9161, 0.3132, 0.3188], ["Hf", 0.444, 0.3301, 0.4784], ["O", 0.0072, 0.9098, 0.3517], ["Hf", 0.8985, 0.8797, 0.8144], ["Hf", 0.4209, 0.1971, 0.5979], ["Lu", 0.8072, 0.4046, 0.3378], ["O", 0.3608, 0.7526, 0.3982], ["Lu", 0.0263, 0.4022, 0.5234], ["O", 0.4603, 0.3875, 0.5651], ["H", 0.3164, 0.1027, 0.253], ["H", 0.6653, 0.4137, 0.2457], ["H", 0.8701, 0.0023, 0.2514], ["H", 0.1725, 0.4298, 0.2361], ["H", 0.9084, 0.7225, 0.9001], ["H", 0.1926, 0.9376, 0.8112], ["H", 0.728, 0.534, 0.8133], ["H", 0.3838, 0.2409, 0.9243]]}, "structure_after_r2scan": {"lattice_angstrom": [[11.46, 0.0, 0.0], [-5.73, 9.924, 0.0], [0.0, 0.0, 23.765]], "sites_fractional": [["Mo", 0.1549, 0.6961, 0.0726], ["Se", 0.8232, 0.3626, 0.002], ["Se", 0.8217, 0.3616, 0.1425], ["Mo", 0.3207, 0.0284, 0.0722], ["Se", 0.9877, 0.6942, 0.0023], ["Se", 0.9872, 0.6951, 0.1423], ["Mo", 0.154, 0.1945, 0.0728], ["Se", 0.82, 0.8617, 0.002], ["Se", 0.8211, 0.8619, 0.1421], ["Mo", 0.322, 0.5307, 0.0734], ["Se", 0.9887, 0.1956, 0.0024], ["Se", 0.9874, 0.1947, 0.1427], ["Mo", 0.488, 0.863, 0.0725], ["Se", 0.1558, 0.5294, 0.0029], ["Se", 0.1541, 0.5297, 0.1427], ["Mo", 0.4891, 0.3625, 0.0727], ["Se", 0.1529, 0.0277, 0.0025], ["Se", 0.1516, 0.0251, 0.1416], ["Mo", 0.6541, 0.6954, 0.0724], ["Se", 0.3212, 0.3639, 0.0039], ["Se", 0.3224, 0.3631, 0.1422], ["Mo", 0.8214, 0.0288, 0.0723], ["Se", 0.4874, 0.6957, 0.0028], ["Se", 0.4891, 0.6978, 0.1432], ["Mo", 0.657, 0.1955, 0.0717], ["Se", 0.3212, 0.8622, 0.0024], ["Se", 0.3213, 0.8632, 0.1428], ["Mo", 0.8211, 0.528, 0.0723], ["Se", 0.4897, 0.1956, 0.0032], ["Se", 0.491, 0.1948, 0.1415], ["Mo", 0.9862, 0.8605, 0.0717], ["Se", 0.6545, 0.5287, 0.0024], ["Se", 0.6553, 0.5294, 0.1423], ["Mo", 0.9887, 0.3621, 0.0725], ["Se", 0.6552, 0.0281, 0.002], ["Se", 0.6552, 0.0294, 0.1423], ["Hf", 0.9922, 0.2257, 0.785], ["O", 0.0289, 0.3798, 0.7259], ["O", 0.4756, 0.0244, 0.4278], ["Lu", 0.6165, 0.5823, 0.6252], ["Lu", 0.4441, 0.7821, 0.5622], ["O", 0.3179, 0.1813, 0.2323], ["O", 0.6165, 0.9969, 0.5133], ["O", 0.5676, 0.4711, 0.4249], ["O", 0.8199, 0.3756, 0.5298], ["O", 0.9045, 0.3178, 0.8219], ["O", 0.1797, 0.9029, 0.4267], ["Hf", 0.1701, 0.5686, 0.6824], ["O", 0.7331, 0.1031, 0.414], ["O", 0.1004, 0.9035, 0.5418], ["O", 0.8347, 0.7805, 0.6292], ["Hf", 0.1668, 0.0648, 0.3855], ["O", 0.7284, 0.4589, 0.7877], ["O", 0.1347, 0.8679, 0.6651], ["O", 0.3591, 0.2482, 0.7678], ["O", 0.9409, 0.1219, 0.3649], ["Lu", 0.097, 0.3382, 0.3533], ["Lu", 0.0998, 0.0923, 0.5511], ["O", 0.1828, 0.3803, 0.2653], ["O", 0.2971, 0.1519, 0.5217], ["Lu", 0.6598, 0.6762, 0.4559], ["Hf", 0.188, 0.8176, 0.5889], ["O", 0.4773, 0.3163, 0.3277], ["O", 0.8743, 0.1859, 0.5026], ["O", 0.0809, 0.6705, 0.3582], ["O", 0.0819, 0.0986, 0.4533], ["O", 0.7682, 0.5202, 0.664], ["Hf", 0.8804, 0.4207, 0.7629], ["O", 0.484, 0.5256, 0.276], ["Hf", 0.6116, 0.521, 0.339], ["O", 0.0178, 0.6022, 0.7204], ["Hf", 0.3295, 0.0015, 0.4869], ["O", 0.2714, 0.7188, 0.6282], ["Hf", 0.534, 0.7282, 0.7593], ["Hf", 0.2991, 0.5634, 0.4458], ["O", 0.461, 0.6195, 0.5957], ["Hf", 0.892, 0.7706, 0.5467], ["Hf", 0.782, 0.0426, 0.5685], ["Hf", 0.2258, 0.1854, 0.8298], ["O", 0.5291, 0.2053, 0.5124], ["Hf", 0.2682, 0.8141, 0.3467], ["O", 0.8052, 0.0315, 0.2553], ["O", 0.0058, 0.0798, 0.8324], ["O", 0.3664, 0.9994, 0.5812], ["O", 0.0135, 0.4396, 0.6215], ["O", 0.715, 0.4681, 0.2736], ["Hf", 0.6908, 0.2056, 0.4777], ["O", 0.8811, 0.7397, 0.4631], ["O", 0.9353, 0.0591, 0.6242], ["Hf", 0.7658, 0.101, 0.324], ["O", 0.8068, 0.5907, 0.3638], ["O", 0.2269, 0.4276, 0.6564], ["O", 0.4621, 0.4124, 0.6778], ["Hf", 0.326, 0.4162, 0.7357], ["O", 0.3187, 0.0126, 0.3293], ["O", 0.5869, 0.9146, 0.3414], ["O", 0.1257, 0.2054, 0.7185], ["O", 0.3225, 0.1996, 0.897], ["O", 0.2075, 0.2268, 0.3398], ["O", 0.2874, 0.8124, 0.5151], ["O", 0.6205, 0.7082, 0.6943], ["Hf", 0.8127, 0.3931, 0.6137], ["O", 0.3205, 0.6069, 0.736], ["Lu", 0.6149, 0.0778, 0.6803], ["O", 0.734, 0.8823, 0.4327], ["O", 0.6494, 0.1906, 0.3104], ["O", 0.8107, 0.2014, 0.62], ["O", 0.5716, 0.9127, 0.7317], ["O", 0.2417, 0.552, 0.5333], ["O", 0.6743, 0.3015, 0.4107], ["O", 0.8651, 0.114, 0.7231], ["Lu", 0.4497, 0.6821, 0.3164], ["O", 0.3115, 0.5047, 0.3679], ["Hf", 0.9412, 0.7141, 0.6773], ["O", 0.4334, 0.1228, 0.6891], ["O", 0.9773, 0.6667, 0.5928], ["O", 0.1054, 0.2847, 0.5695], ["Lu", 0.566, 0.3333, 0.7214], ["O", 0.606, 0.6804, 0.3658], ["Hf", 0.5628, 0.8981, 0.4261], ["O", 0.6339, 0.9251, 0.6202], ["Hf", 0.3142, 0.441, 0.5735], ["O", 0.0959, 0.4319, 0.4375], ["O", 0.4794, 0.5361, 0.783], ["O", 0.1545, 0.9846, 0.798], ["Hf", 0.9763, 0.7493, 0.3918], ["O", 0.2392, 0.1567, 0.625], ["O", 0.9053, 0.7382, 0.8589], ["Hf", 0.0186, 0.2515, 0.6558], ["O", 0.8752, 0.9478, 0.528], ["O", 0.3634, 0.173, 0.4216], ["Hf", 0.4948, 0.1611, 0.3599], ["O", 0.9238, 0.8426, 0.7329], ["Lu", 0.2241, 0.0702, 0.7035], ["O", 0.3168, 0.7461, 0.2844], ["O", 0.494, 0.7202, 0.4795], ["O", 0.3344, 0.418, 0.4839], ["O", 0.737, 0.2839, 0.7175], ["O", 0.6968, 0.6306, 0.5404], ["O", 0.7233, 0.8335, 0.7985], ["Hf", 0.333, 0.3306, 0.2781], ["O", 0.1962, 0.3376, 0.8109], ["Hf", 0.8883, 0.0594, 0.4429], ["O", 0.6165, 0.2728, 0.6233], ["Lu", 0.788, 0.9102, 0.6882], ["O", 0.916, 0.3133, 0.3196], ["Hf", 0.4491, 0.3292, 0.4785], ["O", 0.0099, 0.907, 0.3501], ["Hf", 0.9072, 0.8795, 0.8129], ["Hf", 0.4233, 0.1933, 0.5973], ["Lu", 0.8059, 0.4035, 0.3371], ["O", 0.3632, 0.749, 0.3995], ["Lu", 0.028, 0.3977, 0.5241], ["O", 0.4646, 0.3852, 0.5654], ["H", 0.3124, 0.1034, 0.2511], ["H", 0.6573, 0.4036, 0.2459], ["H", 0.8659, 0.9968, 0.2529], ["H", 0.1674, 0.4332, 0.2379], ["H", 0.9202, 0.7153, 0.8961], ["H", 0.1948, 0.9326, 0.8103], ["H", 0.7243, 0.5216, 0.8135], ["H", 0.4067, 0.239, 0.9168]]}, "definitions": "The barrier for holes is the channel's valence edge less the insulator's, and that for electrons is the insulator's conduction edge less the channel's. By our own rule, the glass's valence edge passes over one filled level for every 20 anions, which in oxides usually puts it 0.2 to 0.7 eV under the highest, and with nitrogen can put it further. Its conduction edge passes over up to as many empty levels that are spread over fewer than ten atoms.", "run_times": ["r²SCAN and HSE06 on the channel in our DFT code, 2 runs (3 to 12 atoms): 10 to 58 s each on 16 vCPUs (AMD EPYC).", "melt, quench and vibrations of the glass with PET-MAD, 6 runs (97 atoms): 1,562 to 2,015 s each on 4 vCPUs (AMD EPYC).", "r²SCAN relaxation of the glass in our DFT code, 6 runs (97 atoms): 125 to 621 s each on 16 vCPUs (AMD EPYC, Intel Xeon).", "levels of the glass in our DFT code, once with HSE06 and twice with dielectric-dependent PBE0, 6 runs (97 atoms): 399 to 731 s each on 16 vCPUs (AMD EPYC, Intel Xeon).", "melt and quench of the film with PET-MAD, 16 runs (126 atoms): 710 to 1,511 s each on 4 vCPUs (AMD EPYC, Intel Xeon).", "relaxation of the sheet on the film with PET-MAD and D3, 16 runs (162 atoms): 271 to 607 s each on 4 vCPUs (AMD EPYC, Intel Xeon).", "r²SCAN+rVV10 relaxation of the stack in our DFT code, 16 runs (162 atoms): 100 to 324 s each on 16 vCPUs (AMD EPYC, Intel Xeon)."]}